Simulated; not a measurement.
{"formula": "BaNpF6", "space_group": "Fm-3m", "property": "refractive index and optical absorption", "method": {"name": "r²SCAN by independent particles, moved to HSE06's gap, without excitons, local fields, phonons or spin–orbit coupling", "program": "dft", "known_error": "We have no test on magnets, and in our tests on 54 other crystals with direct gaps over 1.2 eV, it missed the refractive index measured below the gap by 3% on average."}, "notes": ["Spin–orbit coupling, which is left out, splits a partly filled f shell, and may change the gap and this spectrum markedly.", "The onsets share the error of HSE06's gap. We have no test on such magnets, and in our tests on four magnetic dioxides of actinides HSE06 missed the measured gap by 0.3 eV on average.", "The remaining notes are on the crystal's structure and ground state.", "A partly filled 5f shell has several states in r²SCAN, and a calculation can end in one that is up to 0.1 eV per atom above the lowest, with another gap and another ranking of the magnetic orders.", "The ground state's moments on neptunium are the spins alone, without the orbital moments that spin–orbit coupling brings. The real moments on neptunium, and their order, may be quite different, or they may vanish.", "r²SCAN puts the filled 5f levels of neptunium too high and the empty ones too low, so the real gap may be much wider than r²SCAN's, as it was by 1.5 to 2 eV in our tests of three dioxides.", "With spin–orbit coupling a gap in r²SCAN is usually too narrow, so it needn't be nearer the real one than the gap without.", "r²SCAN can choose the wrong magnetic order, or give one to a crystal that really has none."], "caution": "Some of these results are doubtful; see the notes after them.", "structure": {"cell": {"a": 9.533}, "sites": [["Ba", "4a", 0, 0, 0], ["Np", "4b", 0.5, 0.5, 0.5], ["F", "24e", 0.2722, 0, 0]], "relaxed_in": "r²SCAN", "starting_structure": "a calculated one from the Open Quantum Materials Database"}, "values": {"refractive_index_at_long_wavelengths": 1.36, "electronic_permittivity": 1.85, "refractive_index_at_589_nm": 1.37, "abbe_number": 76, "onset_of_direct_absorption_at_1_per_μm_eV": 8.01, "onset_above_band_gap_eV": 3.76, "onset_of_direct_absorption_at_10_per_μm_eV": 8.09, "direct_absorption_at_589_nm_per_μm": 0, "efficiency_of_an_ideal_solar_cell_0.5_μm_thick_by_direct_absorption_percent": 0.0}, "ground_state": {"method": "r²SCAN", "program": "dft", "energy_above_hull_meV_per_atom": 66, "magnetic_order": "ferromagnetic", "kind_of_order_is_decided_in_this_method": false}, "notes_on_the_results": {"notes": ["Every transition is moved up by 2.17 eV, which makes the least direct gap 4.27 eV, as in HSE06. That is also its band gap, to within 0.02 eV.", "The transition across r²SCAN's least direct gap, at L, is forbidden or nearly so: its Kane energy 2|p|²/m is under 0.01 eV. No transition at that point up to 3.0 eV higher has a mean Kane energy of 1 eV.", "Direct absorption that is under 1 per μm, but can still matter in a thick piece, begins at the least direct gap of 4.27 eV.", "Up to 11 eV, the mean ε₂, smoothed by 0.1 eV, has peaks of 1.2 at 8.6 eV, 1.2 at 9.2 eV, 1.2 at 9.6 eV and 1.0 at 10.1 eV.", "The shift exceeds the gap that it corrects, so the strength of the absorption near the edge is uncertain. Where that absorption is strong, the index is uncertain too, even at long wavelengths. In a magnet one shift for all transitions is crude, and those within an ion's own shell, which colour many such crystals, are missing. With Np, spin–orbit coupling could lower the edge by anything from almost nothing to about 1.2 eV, and no value from this spectrum is corrected for that. If p, d or f levels of Np form a band edge, spin–orbit coupling mixes them, which can brighten a weak or forbidden transition, though not one that parity forbids. r²SCAN misplaces the f levels of Np, so the transitions from or to them are unreliable.", "The remaining notes are on the crystal's structure and ground state.", "The magnetic order is undecided, since the lowest states are too close to rank with confidence."]}, "run_times": {"this_property": ["HSE06 single point with band energies, 2 runs (8 atoms, 3×3×3 k-mesh, bands at 3 k-points, spin-polarised): 44 to 59 s each on 16 vCPUs (Intel Xeon).", "PBEsol+U single point, 3 runs (8 atoms, 16 k-points, spin-polarised): 10 to 16 s each on 4 vCPUs (Intel Xeon), summing to 37 s.", "PBEsol+U search for the lowest filling of the orbitals (8 atoms, 16 k-points, spin-polarised, light settings): 72 s on 4 vCPUs (Intel Xeon).", "r²SCAN single point with independent-particle optics, 2 runs (8 atoms, 6×6×6 k-mesh, spin-polarised): 58 s (1 k-point for the optics, 32 empty bands) and 9.0 min (57 empty bands, k·p interpolation between the k-points) on 4 vCPUs (Intel Xeon).", "Together these used 75 vCPU-minutes."]}}